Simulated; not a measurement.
{"film": "amorphous In–Ga–Zn oxide (In:Ga:Zn = 2:3:1)", "defect": "an oxygen vacancy", "method": "Plane-wave PAW DFT in VASP 6.6.1, with the potentials In_d, Ga_d_GW, Zn, O and H, at 450 eV, in a periodic amorphous cell of about 72 metal atoms, made self-consistent at the one k-point (¼, ¼, ¼). Each run begins with a rough one in PBEsol, which in a charged cell gives a BRMIX warning, as it starts from neutral atoms. Every run is a single point at a structure that r²SCAN relaxed in our DFT code, in a cell that a learned potential had quenched. A defect's structure is a minimum from a search about one site. It needn't be the lowest there, nor its charge the stable one. The cell has one defect for about 100 O, and a uniform background cancels any charge. Its O are matched to the perfect film's by the least movement, which also names any vacant site, and a distance from the defect is from the nearest of that site and its H. r²SCAN and LAK are meta-GGAs, and HSE06 is a screened hybrid. A shift is a core electron's binding energy, as XPS sees it, less its element's mean in the perfect cell. An initial-state shift has no hole, and is that of the depth of r²SCAN's 1s level, for the metals too. A shift with the hole comes from the cost in total energy of taking an electron from one atom's O 1s, In 3d, Ga 2p or Zn 2p shell and out of the cell, while the valence electrons relax, without spin, and the atoms and the other core electrons are held. That cost less the 1s level's depth is set against its mean over eight O, or two atoms of that metal, drawn at random from the perfect cell, and the difference is added to the initial-state shift. A defect's cell is aligned with the perfect one on the levels of the half of the atoms that lie furthest from the defect. The atoms described are any hydroxyl's O, the nearest metal to any H on metal and, where electrons are trapped, the nearby metal or pair of metals whose spheres gain most s electrons in r²SCAN. Beside an H, those must also match the metals that hold the electrons in our DFT code. If that leaves no O or no metal, the most changed one is added, which is that within 4 Å whose 1s level the defect moves most, up or down. In, Ga and Zn count as bonded to O within 2.65, 2.35 and 2.5 Å, and to H within 2.45, 2.2 and 2.25, and H to O within 1.3.", "film's_making": "The film is modelled by 8 cubic, periodic and stoichiometric cells of 174 atoms, with no surface and no hydrogen of their own. A learned potential cooled each from a melt, at 10 K/ps from 1,900 to 700 K, at no pressure. r²SCAN relaxed the cells to zero pressure, though a cube keeps a shear stress of about 1 GPa, and aged them: it put a vacancy (neutral, and +2) or a proton at each O, or a hydride beside each metal atom, relaxed, undid that and relaxed again, and kept any form that was over 0.04 eV lower with no O–O or metal–metal bond. A wider search can still find lower ones. A sputtered or ALD film isn't made so, and its structure may differ.", "known_errors": "An initial-state shift can have the wrong sign beside a defect: in our first 450 or so defects, r²SCAN's hole added 0.4 to 1.0 eV at a hydroxyl, and took 0.3 to 1.0 eV from a metal with trapped electrons, 0.2 ± 0.1 from a hydride's metal and 0.1 ± 0.2 from an O beside a vacancy. Beside a charged defect that was alone, with no free carriers, the shifts would be roughly 0.2 eV higher for each positive charge and lower for each negative one, which can be 100% of them, and that isn't added. The few drawn atoms leave the zero of the shifts with a hole unsure by about 0.04 eV, or 8% of a shift of 0.5 eV. In five defects' cells, a cutoff of 600 eV or four k-points moved r²SCAN's shifts by at most 0.01 eV, or 2% of their mean size. Between gases, such shifts were within about 5% of those of PySCF with all electrons, though each metal had only two or three gases. No larger cell was tried, and no second code has repeated a film.", "lab_check": "Against hydroxyls' measured O 1s shifts in eight crystalline hydroxides and oxyhydroxides, r²SCAN's were 14% (0.16 eV) off on average, mostly too small, which passes our bar of 25%. LAK's and HSE06's were 12% off. In amorphous InGaZnO₄, ZnGa₂O₄ and ZnAl₂O₄, seven separations of O 1s from a metal's line, less the same in that metal's own oxide, were 92% (0.23 eV) off in r²SCAN, which misses that bar, though the sources themselves scatter by 0.1 to 0.3 eV. The shifts of metal–metal bonds in GaSe and InSe had the right sign and were 33% too small, but are too few for a test. No shift at a vacancy or a hydride was checked.", "series": "XPS shifts: oxygen vacancies in amorphous In–Ga–Zn oxide (In:Ga:Zn = 2:3:1)", "cell": {"name": "cell 2, site 132", "atoms_with_no_defect": "In24 Ga36 Zn12 O102", "side_Å": 12.98, "film's_density_g/cm³": 5.81}, "charge": "0", "metals_about_the_vacant_site_in_the_perfect_film": "InGaZn", "atoms_within_4_Å_of_the_defect_or_described_below,_by_their_numbers_in_this_cell,_xyz_in_Å": "the vacant site: 0.00 0.00 0.00; Ga 56: 1.03 0.50 -0.74; O 101: 1.09 0.88 1.04; Zn 64: -0.52 0.20 1.95; In 16: -0.82 -1.39 -1.23; O 161: 2.20 -0.71 -1.66; O 159: -0.82 2.64 -1.03; O 153: -2.37 0.78 1.64; O 74: 1.95 2.03 -1.45; O 155: -0.95 -1.65 2.54; O 129: 0.30 -3.26 -0.18; O 160: -2.46 -2.19 -0.13; In 15: -2.33 2.37 0.35; Zn 71: 0.26 -2.94 1.74; Ga 58: 0.88 3.40 -0.82; O 98: 0.43 -2.41 -2.74; O 167: 0.10 1.46 3.40; O 72: -3.50 0.97 -0.82; Ga 59: 1.61 -0.99 -3.42; In 3: 1.76 2.58 2.36", "atoms": [{"line": "O 1s of atom 101", "is": "the most changed O within 4 Å", "neighbours_(and_how_many_O_each_metal_has)": "Ga at 1.82 Å (3 O), Zn at 1.97 Å (4 O), In at 2.26 Å (6 O)", "from_the_defect_Å": 1.74, "in_the_perfect_film": "Ga at 1.79 Å (4 O), In at 2.06 Å (6 O)", "moved_from_there_Å": 1.49, "initial-state_shift_in_r²SCAN_eV": -0.4, "of_which_the_change_from_the_perfect_film_eV": 0.71, "shift_with_the_hole_eV": {"r²SCAN": -0.63, "LAK": -0.65, "HSE06": -0.67}}, {"line": "In 3d of atom 16", "is": "a metal with a share of the trapped electrons", "neighbours": "O at 2.13, 2.21, 2.22 and 2.42 Å; nearest metal Ga at 2.69 Å", "from_the_defect_Å": 2.03, "in_the_perfect_film": "O at 2.07, 2.08, 2.10, 2.21 and 2.28 Å; nearest metal Ga at 3.01 Å", "moved_from_there_Å": 0.17, "s_electrons_gained_in_r²SCAN": 0.14, "initial-state_shift_in_r²SCAN_eV": 0.2, "of_which_the_change_from_the_perfect_film_eV": -0.03, "shift_with_the_hole_eV": {"r²SCAN": -0.31, "LAK": -0.3, "HSE06": -0.32}}, {"line": "Ga 2p of atom 56", "is": "a metal with a share of the trapped electrons", "neighbours": "O at 1.82, 1.91 and 1.92 Å; nearest metal In at 2.69 Å", "from_the_defect_Å": 1.37, "in_the_perfect_film": "O at 1.79, 1.88, 1.89 and 1.90 Å; nearest metal Ga at 2.97 Å", "moved_from_there_Å": 0.83, "s_electrons_gained_in_r²SCAN": 0.07, "initial-state_shift_in_r²SCAN_eV": 0.23, "of_which_the_change_from_the_perfect_film_eV": 0.37, "shift_with_the_hole_eV": {"r²SCAN": -0.19, "LAK": -0.25, "HSE06": -0.21}}], "other_atoms_within_4_Å": {"columns": "the atom (and its neighbours), its distance from the defect in Å, its initial-state shift in r²SCAN, and the change in that from the perfect film, in eV", "rows": ["Zn 64 (4 O) 2.03 -0.18 -0.02", "O 161 (InGa2) 2.84 0.24 -0.06", "O 159 (In2Ga) 2.95 -0.16 0.26", "O 153 (InGaZn, was In2GaZn) 2.98 -0.47 -0.13", "O 74 (Ga3) 3.17 0.14 0.19", "O 155 (InGaZn2) 3.18 0.12 -0.04", "O 129 (In2GaZn) 3.27 0.00 -0.14", "O 160 (In2Ga2) 3.30 0.09 -0.12", "In 15 (5 O) 3.35 -0.06 0.02", "Zn 71 (4 O) 3.42 0.06 -0.07", "Ga 58 (4 O) 3.61 -0.40 0.17", "O 98 (InGa2) 3.67 -0.35 -0.39", "O 167 (In2GaZn) 3.70 -0.06 -0.31", "O 72 (In2Ga) 3.72 -0.03 0.11", "Ga 59 (5 O) 3.91 0.11 -0.06", "In 3 (6 O) 3.92 -0.29 0.40"]}, "initial-state_shifts_in_r²SCAN_of_the_cell's_101_O": {"mean_change_from_the_perfect_film_of_the_11_within_4_Å_eV": 0.01, "greatest_eV": {"here": 0.97, "at_the_same_sites_in_the_perfect_film": 1.0}, "number_over_+0.8_eV": {"here": 1, "at_the_same_sites_in_the_perfect_film": 1}}, "mean_seconds_for_one_hole_on_16_vCPUs,_with_the_last_two_starting_from_r²SCAN's_orbitals": {"the start in PBEsol": 297, "r²SCAN": 478, "LAK": 613, "HSE06": 3174}, "run_times": ["r²SCAN ground state, with core levels and field gradients, in VASP, 2 runs (173 to 174 atoms): 625 to 697 s each on 16 vCPUs (AMD EPYC, Intel Xeon).", "single points with a core hole in r²SCAN, then LAK, then HSE06, in VASP, 3 runs (173 atoms): 4,114 to 5,323 s each on 16 vCPUs (AMD EPYC, Intel Xeon).", "LAK ground state, with core levels and field gradients, in VASP (173 atoms): 823 s on 16 vCPUs (AMD EPYC).", "HSE06 ground state, with core levels and field gradients, in VASP (173 atoms): 3,251 s on 16 vCPUs (Intel Xeon)."]}